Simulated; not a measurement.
{"series": "Ions by the loss of Et from SiEtFₙ, in the gas", "what_changes": "the number of F ligands, n", "about": "These values are gathered from the members' own records, and the series may have further members that aren't given here. A pair of members is compared in the methods that have both. The methods disagree on it if two put it in opposite orders, each by more than any stated margin, and it's otherwise too close to tell if one is within that margin. Signs are counted likewise. A percentage is null where the mean size is within the margin. Agreement between methods doesn't show that they're right.", "quantities": [{"quantity": "the threshold at 0 K of dissociative attachment, with the electron on what is lost, in eV", "methods_and_checks": ["A threshold is the least energy that an electron has to bring for the parts at rest, with no barrier or resonance calculated, and a negative one means that the step gives out energy. Single points in PySCF, in a triple-zeta basis with diffuse functions (quadruple zeta for CCSD(T)), on ωB97X-D3(BJ) structures, with a shared spin–orbit shift and, unless the value is vertical, zero-point energy. A member may never have been made. Each ion has the lowest form that any start reached. Other isomers weren't searched for, and may lie lower. Thresholds of attachment aren't checked against measurements."], "members": [{"member": "e⁻ + SiEt → Si + C2H5⁻", "ωB97M-V": 3.08, "PBE0-D3(BJ)": 3.16, "r²SCAN-D4": 3.06, "B2GP-PLYP-D3(BJ)": 3.07, "CCSD(T)": 3.0}, {"member": "e⁻ + SiEtF → SiF + C2H5⁻", "ωB97M-V": 3.32, "PBE0-D3(BJ)": 3.3, "r²SCAN-D4": 3.21, "B2GP-PLYP-D3(BJ)": 3.28, "CCSD(T)": 3.25}, {"member": "e⁻ + SiEtF2 → SiF2 + C2H5⁻", "ωB97M-V": 1.7, "PBE0-D3(BJ)": 2.13, "r²SCAN-D4": 2.18, "B2GP-PLYP-D3(BJ)": 1.97, "CCSD(T)": 1.82}, {"member": "e⁻ + SiEtF3 → SiF3 + C2H5⁻", "ωB97M-V": 4.48, "PBE0-D3(BJ)": 4.39, "r²SCAN-D4": 4.27, "B2GP-PLYP-D3(BJ)": 4.43, "CCSD(T)": 4.42}], "agreement": {"margin": 0.05, "all methods": {"on_each_member's_sign": {"agree": 4, "disagree": 0}, "on_each_pair's_order": {"agree": 6, "disagree": 0}}, "PBE0-D3(BJ) against ωB97M-V": {"on_each_member's_sign": {"agree": 4, "disagree": 0}, "on_each_pair's_order": {"agree": 6, "disagree": 0}, "mean_difference": 0.1, "mean_absolute_difference_as_percent_of_the_mean_size": 4.9, "mean_absolute_difference_in_changes_between_members_as_percent_of_their_mean_size": 19.3}, "r²SCAN-D4 against ωB97M-V": {"on_each_member's_sign": {"agree": 4, "disagree": 0}, "on_each_pair's_order": {"agree": 6, "disagree": 0}, "mean_difference": 0.035, "mean_absolute_difference_as_percent_of_the_mean_size": 6.5, "mean_absolute_difference_in_changes_between_members_as_percent_of_their_mean_size": 25.2}, "B2GP-PLYP-D3(BJ) against ωB97M-V": {"on_each_member's_sign": {"agree": 4, "disagree": 0}, "on_each_pair's_order": {"agree": 6, "disagree": 0}, "mean_difference": 0.0425, "mean_absolute_difference_as_percent_of_the_mean_size": 2.9, "mean_absolute_difference_in_changes_between_members_as_percent_of_their_mean_size": 11.5}, "CCSD(T) against ωB97M-V": {"on_each_member's_sign": {"agree": 4, "disagree": 0}, "on_each_pair's_order": {"agree": 6, "disagree": 0}, "mean_difference": -0.0225, "mean_absolute_difference_as_percent_of_the_mean_size": 2.6, "mean_absolute_difference_in_changes_between_members_as_percent_of_their_mean_size": 7.1}}}, {"quantity": "the threshold at 0 K of dissociative ionisation, in eV", "methods_and_checks": ["A threshold is the least energy that an electron has to bring for the parts at rest, with no barrier or resonance calculated, and a negative one means that the step gives out energy. Single points in PySCF, in a triple-zeta basis with diffuse functions (quadruple zeta for CCSD(T)), on ωB97X-D3(BJ) structures, with a shared spin–orbit shift and, unless the value is vertical, zero-point energy. A member may never have been made. Each ion has the lowest form that any start reached. Other isomers weren't searched for, and may lie lower. The check that follows covers only the members that are marked as within it. On 16 measured thresholds of dissociative ionisation (of halomethanes, three hydrides and three carbonyls), ωB97M-V is off by a mean of 0.25 eV (2.1%), which passes the limit of 3% that was set beforehand, as do its trends."], "members": [{"member": "e⁻ + SiEt → Si⁺ + C2H5 + 2 e⁻", "ωB97M-V": 10.73, "PBE0-D3(BJ)": 10.96, "r²SCAN-D4": 10.91, "B2GP-PLYP-D3(BJ)": 10.73, "CCSD(T)": 10.89}, {"member": "e⁻ + SiEtF → SiF⁺ + C2H5 + 2 e⁻", "ωB97M-V": 10.24, "PBE0-D3(BJ)": 10.43, "r²SCAN-D4": 10.33, "B2GP-PLYP-D3(BJ)": 10.28, "CCSD(T)": 10.38}, {"member": "e⁻ + SiEtF2 → SiF2⁺ + C2H5 + 2 e⁻", "ωB97M-V": 12.24, "PBE0-D3(BJ)": 12.36, "r²SCAN-D4": 12.18, "B2GP-PLYP-D3(BJ)": 12.27, "CCSD(T)": 12.36}, {"member": "e⁻ + SiEtF3 → SiF3⁺ + C2H5 + 2 e⁻", "ωB97M-V": 13.24, "PBE0-D3(BJ)": 13.24, "r²SCAN-D4": 13.07, "B2GP-PLYP-D3(BJ)": 13.2, "CCSD(T)": 13.27}], "agreement": {"margin": 0.05, "all methods": {"on_each_member's_sign": {"agree": 4, "disagree": 0}, "on_each_pair's_order": {"agree": 6, "disagree": 0}}, "PBE0-D3(BJ) against ωB97M-V": {"on_each_member's_sign": {"agree": 4, "disagree": 0}, "on_each_pair's_order": {"agree": 6, "disagree": 0}, "mean_difference": 0.135, "mean_absolute_difference_as_percent_of_the_mean_size": 1.2, "mean_absolute_difference_in_changes_between_members_as_percent_of_their_mean_size": 7.2}, "r²SCAN-D4 against ωB97M-V": {"on_each_member's_sign": {"agree": 4, "disagree": 0}, "on_each_pair's_order": {"agree": 6, "disagree": 0}, "mean_difference": 0.01, "mean_absolute_difference_as_percent_of_the_mean_size": 1.1, "mean_absolute_difference_in_changes_between_members_as_percent_of_their_mean_size": 11.4}, "B2GP-PLYP-D3(BJ) against ωB97M-V": {"on_each_member's_sign": {"agree": 4, "disagree": 0}, "on_each_pair's_order": {"agree": 6, "disagree": 0}, "mean_difference": 0.0075, "mean_absolute_difference_as_percent_of_the_mean_size": 0.2, "mean_absolute_difference_in_changes_between_members_as_percent_of_their_mean_size": 2.6}, "CCSD(T) against ωB97M-V": {"on_each_member's_sign": {"agree": 4, "disagree": 0}, "on_each_pair's_order": {"agree": 6, "disagree": 0}, "mean_difference": 0.112, "mean_absolute_difference_as_percent_of_the_mean_size": 1.0, "mean_absolute_difference_in_changes_between_members_as_percent_of_their_mean_size": 3.9}}}, {"quantity": "the threshold at 0 K of dissociative attachment, with the electron on what remains, in eV", "methods_and_checks": ["A threshold is the least energy that an electron has to bring for the parts at rest, with no barrier or resonance calculated, and a negative one means that the step gives out energy. Single points in PySCF, in a triple-zeta basis with diffuse functions (quadruple zeta for CCSD(T)), on ωB97X-D3(BJ) structures, with a shared spin–orbit shift and, unless the value is vertical, zero-point energy. A member may never have been made. Each ion has the lowest form that any start reached. Other isomers weren't searched for, and may lie lower. Thresholds of attachment aren't checked against measurements."], "members": [{"member": "e⁻ + SiEt → Si⁻ + C2H5", "ωB97M-V": 1.56, "PBE0-D3(BJ)": 1.32, "r²SCAN-D4": 1.09, "B2GP-PLYP-D3(BJ)": 1.48, "CCSD(T)": 1.37}, {"member": "e⁻ + SiEtF → SiF⁻ + C2H5", "ωB97M-V": 2.34, "PBE0-D3(BJ)": 1.96, "r²SCAN-D4": 1.74, "B2GP-PLYP-D3(BJ)": 2.18, "CCSD(T)": 2.2}, {"member": "e⁻ + SiEtF2 → SiF2⁻ + C2H5", "ωB97M-V": 1.25, "PBE0-D3(BJ)": 1.29, "r²SCAN-D4": 1.24, "B2GP-PLYP-D3(BJ)": 1.36, "CCSD(T)": 1.34}, {"member": "e⁻ + SiEtF3 → SiF3⁻ + C2H5", "ωB97M-V": 1.69, "PBE0-D3(BJ)": 1.71, "r²SCAN-D4": 1.67, "B2GP-PLYP-D3(BJ)": 1.78, "CCSD(T)": 1.81}], "agreement": {"margin": 0.05, "all methods": {"on_each_member's_sign": {"agree": 4, "disagree": 0}, "on_each_pair's_order": {"agree": 5, "disagree": 1}}, "PBE0-D3(BJ) against ωB97M-V": {"on_each_member's_sign": {"agree": 4, "disagree": 0}, "on_each_pair's_order": {"agree": 5, "disagree": 0, "too_close_to_tell": 1}, "mean_difference": -0.14, "mean_absolute_difference_as_percent_of_the_mean_size": 9.9, "mean_absolute_difference_in_changes_between_members_as_percent_of_their_mean_size": 44.7}, "r²SCAN-D4 against ωB97M-V": {"on_each_member's_sign": {"agree": 4, "disagree": 0}, "on_each_pair's_order": {"agree": 5, "disagree": 1}, "mean_difference": -0.275, "mean_absolute_difference_as_percent_of_the_mean_size": 16.1, "mean_absolute_difference_in_changes_between_members_as_percent_of_their_mean_size": 65.3}, "B2GP-PLYP-D3(BJ) against ωB97M-V": {"on_each_member's_sign": {"agree": 4, "disagree": 0}, "on_each_pair's_order": {"agree": 6, "disagree": 0}, "mean_difference": -0.01, "mean_absolute_difference_as_percent_of_the_mean_size": 6.4, "mean_absolute_difference_in_changes_between_members_as_percent_of_their_mean_size": 28.8}, "CCSD(T) against ωB97M-V": {"on_each_member's_sign": {"agree": 4, "disagree": 0}, "on_each_pair's_order": {"agree": 5, "disagree": 0, "too_close_to_tell": 1}, "mean_difference": -0.03, "mean_absolute_difference_as_percent_of_the_mean_size": 7.9, "mean_absolute_difference_in_changes_between_members_as_percent_of_their_mean_size": 34.1}}}]}